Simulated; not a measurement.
{"formula": "NpP", "space_group": "Fm-3m", "property": "optical response and colour of a metal", "method": {"name": "r²SCAN", "program": "dft", "known_error": "In our tests on 21 metals, its reflectance near 633 nm missed the measured one by 4 percentage points in the median, but by 19 to 28 in copper, TiN and AuAl₂, and in an earlier test by 38 in VN."}, "notes": ["The spectrum is that of independent particles, without local fields or spin–orbit coupling. The free electrons' damping isn't calculated, but taken as 0.1 eV. The transitions between bands are smeared by 0.1 eV, and their lifetimes, which would smooth peaks and dips, are left out.", "A reflectance is a flat surface's at normal incidence, and the colour is that of its mirror reflection in daylight. They and ε are means over polarisations. The film is free-standing and has that mean ε, and the sunlight is AM1.5G. The sphere is far smaller than the wavelength, and a value for a range is a mean over photon energy. The dip is the lowest clear local minimum from 390 to 750 nm, and its place is only rough.", "The lowest plasmon is taken as the first energy at which ε₁ rises through zero with an ε₂ under 2, or under 5 if that zero is sharp. The strongest peak of energy loss can lie far higher. Over 8 eV ε₁ often grazes zero, so the plasmon can be many eV wide, and another zero could have counted. Its energy hasn't been tested against measurement.", "The remaining notes are on the crystal's structure and ground state.", "A partly filled 5f shell has several states in r²SCAN, and a calculation can end in one that is up to 0.1 eV per atom above the lowest, with another gap and another ranking of the magnetic orders. In our tests, r²SCAN's volumes for metals with moments on uranium, plutonium or americium ran from 6% too small to 15% too large.", "The ground state's moments on neptunium are the spins alone, without the orbital moments that spin–orbit coupling brings. The real moments on neptunium, and their order, may be quite different, and in many such metals they vanish.", "DFT can miss strong correlation in the 5f bands of neptunium, so the real states at the Fermi level may be quite different.", "r²SCAN can give a metal moments that are too large, or that the real one lacks, and can choose the wrong order."], "caution": "Some of these results are doubtful; see the notes after them.", "values": {"lowest_plasmon_eV": 12.43, "interband_onset_eV": null, "reflectance_percent": {"450 nm": 33, "550 nm": 35, "633 nm": 33, "650 nm": 34}, "permittivity_at_633_nm": {"ε1": 6.8, "ε2": 8.4}, "dip_in_reflectance": {"wavelength_nm": 460, "reflectance_percent": 33}, "interband_ε2": {"0.5 eV": 20, "0.75 eV": 13, "1 eV": 10, "1.25 eV": 11, "1.5 eV": 10, "2 eV": 8.2, "3 eV": 9.2, "5 eV": 8.9}, "colour_CIELAB": {"L*": 65, "a*": -2, "b*": 2, "C*": 2}, "sunlight_absorbed_by_an_opaque_piece_percent": 62, "daylight_through_a_10_nm_film_percent": 43, "width_of_hyperbolic_range_eV": null, "absorption_of_a_small_sphere_in_water_um2_per_um3": {"400 to 700 nm": 12, "700 to 1350 nm": 7.1}, "mean_interband_ε2_from_800_to_2500_nm": 12}, "structure": {"cell": {"a": 5.76}, "sites": [["Np", "4a", 0, 0, 0], ["P", "4b", 0.5, 0.5, 0.5]], "relaxed_in": "r²SCAN", "starting_structure": "a calculated one from the Materials Project"}, "ground_state": {"method": "r²SCAN", "program": "dft", "energy_above_hull_meV_per_atom": 0, "magnetic_order": "ferromagnetic", "kind_of_order_is_decided_in_this_method": false}, "notes_on_the_results": {"notes": ["The mean ε₁ first rises through zero at 0.76 eV, but with an ε₂ of 14 that is too damped to count as a plasmon. The lowest zero that is sharp, or has little loss, is the plasmon at 12.43 eV.", "Up to 8 eV, the mean ε₂ of the transitions between bands has a local peak of 9.7 at 7.2 eV. It is already over 1 at 0.3 eV, the lowest energy that is looked at, so no onset is given. A clear window, in which it stays under 1 just above the plasmon, is looked for only where the plasmon lies under 5 eV.", "The absorption of a small sphere of it in water has no strong, clear peak between 0.5 and 5 eV, but rises to 40 μm² per μm³ by 5 eV. The sphere's plasmon needs ε₁ near −3.5 and a small ε₂.", "From 0.70 eV to 0.92 eV, ε₁ is negative for one polarisation and positive for another. But to count as hyperbolic it has to be larger in size than ε₂ in both, and no such range is 0.05 eV wide. Within that stretch it comes nearest at 0.77 eV, where ε is −3.6 + 18i along c and 2.3 + 12i along b.", "These are the figures of the magnetic order that is given, and can change much with that order. The plasma energy and colour can be far off if the moments are false. Correlation, which makes the electrons of a narrow f band heavier, is left out, so the real plasma energies are probably lower. Its magnetic order, with its orbitals, has less symmetry than the structure, and so adds to any difference between polarisations. Domains, or warmth, would average that part out. r²SCAN misplaces the f levels of Np, so the transitions from or to them are unreliable.", "The order of its spins splits polarisations that the structure makes alike, so its contrast between polarisations and any hyperbolic range may owe something to that order, and aren't given as values.", "The remaining notes are on the crystal's structure and ground state.", "A distortion to a lower symmetry strains the crystal by up to 0.9%, which is averaged out in the structure that is given.", "Spin–orbit coupling takes the ground state's density of states at the Fermi level from 0.35 to 0.52 per eV per atom. So large a change may come from a sharp peak, and is then unreliable."]}, "run_times": {"this_property": ["r²SCAN single point with independent-particle optics (2 atoms, 16×16×16 k-mesh, 27 empty bands, spin-polarised): 12 min on 4 vCPUs (AMD EPYC)."]}}